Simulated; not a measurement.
{"formula": "Fe2NiPd", "space_group": "P4/mmm", "property": "relaxed structure and formation energy", "method": {"name": "r²SCAN", "program": "dft", "known_error": "On magnetic metals in our tests, it missed measured formation enthalpies by 0.08 eV per atom and volumes by 2% on average. Its competing phases and elements may have used any of our builds. Put on one zero, their energies agreed within 0.13 meV per atom in nine of ten, but about one magnetic run in fifty ended in another state."}, "notes": ["A learned potential took the relaxation's first steps, and DFT finished it. No distortion of lower symmetry was looked for, except any that an order of spins or orbitals brings, so the crystal may be unstable against one.", "The hull is built from a list of measured and predicted phases of these elements, in the same method. Most of those were relaxed by a learned potential and then loosely by DFT, which in a few left the potential's cell as it was.", "In our tests the cohesive energies of 22 transition metals missed by 0.4 eV per atom on average, and a compound carries its elements' errors in proportion.", "The states at the Fermi level are averaged over about 0.1 eV.", "The formation energy is relative to ferromagnetic bcc Fe, ferromagnetic fcc Ni and fcc Pd (ferromagnetic in r²SCAN, unlike the real metal; the moments lower that metal by about 10 meV per Pd atom).", "Our list of phases has no other structure of this formula, so none was compared.", "r²SCAN puts the magnetic metals Cr, Fe and Co too low in energy beside many of their compounds, so one that has been made can seem unstable, most of all where that element is among its competing phases. In our tests, the formation energies of CoSb, Co₂P, Zr₂Co, HfCo₂, FeGe, FeSi and Cr₃Si lay about 0.1 to 0.2 eV per atom above measured ones, but those of Pt's alloys with Cr or Fe (CrPt₃, FePt, FePt₃ and Fe₃Pt) lay about as far below.", "r²SCAN can give a metal moments that are too large, or that the real one lacks, and can choose the wrong order."], "values": {"formation_energy_eV_per_atom": -0.087, "energy_above_hull_meV_per_atom": 29, "cohesive_energy_eV_per_atom": 4.61, "band_gap_eV": 0.0, "states_at_fermi_level_per_eV_per_atom": 0.61, "unenhanced_sommerfeld_coefficient_mJ_per_K2_per_mol_of_atoms": 1.44, "density_g_per_cm3": 9.22, "volume_Å3_per_atom": 12.46, "magnetic_order": "ferromagnetic", "kind_of_order_is_decided_in_this_method": true, "net_moment_μB_per_formula_unit": 7.01, "dimensions_of_bonding": 3, "is_polar": false, "nearest_neighbours_Å": {"Fe–Fe": 2.59, "Ni–Pd": 2.59}, "neighbours": {"Fe": "4 Fe at 2.59 Å, 4 Ni at 2.61 Å and 4 Pd at 2.61 Å [cuboctahedron]", "Ni": "4 Pd at 2.59 Å and 8 Fe at 2.61 Å [cuboctahedron]", "Pd": "4 Ni at 2.59 Å and 8 Fe at 2.61 Å [cuboctahedron]"}, "shortest_distances_of_other_pairs_Å": {"Ni–Ni": 3.67, "Pd–Pd": 3.67}, "lowest_mixture_of_other_formulas": [{"formula": "FeNi", "space_group": "P4/mmm", "share_of_atoms": 0.464, "formation_energy_eV_per_atom": -0.105, "structure_is_from": "the Materials Project"}, {"formula": "FePd2", "space_group": "I4/mmm", "share_of_atoms": 0.375, "formation_energy_eV_per_atom": -0.161, "structure_is_from": "Alexandria"}, {"formula": "Fe8Ni", "space_group": "I4/mmm", "share_of_atoms": 0.161, "formation_energy_eV_per_atom": -0.044, "structure_is_from": "Alexandria"}], "energy_above_that_mixture_meV_per_atom": 29}, "structure": {"cell": {"a": 3.669, "c": 3.703}, "sites": [["Fe", "2e", 0, 0.5, 0.5], ["Ni", "1a", 0, 0, 0], ["Pd", "1c", 0.5, 0.5, 0]], "relaxed_in": "r²SCAN", "before_relaxation": {"source": "a calculated one from the Alexandria database", "space_group": "P4/mmm", "cell": {"a": 3.693, "c": 3.729}, "sites": [["Fe", "2e", 0, 0.5, 0.5], ["Ni", "1a", 0, 0, 0], ["Pd", "1c", 0.5, 0.5, 0]]}}, "run_times": {"relaxation_and_ground_state": ["The learned potential PET-OMat, first guess at the structure, which DFT may not use (4 atoms): 8 s on 4 vCPUs (AMD EPYC).", "r²SCAN single point, 16 runs: from 4 s (4 atoms, 600 k-points, light settings) to 31 s (16 atoms, 196 k-points, spin-polarised, light settings) on 4 vCPUs (Intel Xeon), summing to 3.7 min.", "r²SCAN single point (16 atoms, 484 k-points, spin-polarised): 26 s on 16 vCPUs (AMD EPYC).", "r²SCAN relaxation (4 atoms, 686 k-points, spin-polarised, 6 steps): 16 s on 4 vCPUs (Intel Xeon).", "r²SCAN relaxation, 3 runs (spin-polarised): from 9 s (8 atoms, 384 k-points, 5 steps) to 17 s (4 atoms, 4,056 k-points, 5 steps) on 16 vCPUs (AMD EPYC), summing to 42 s.", "r²SCAN single point (4 atoms, 600 k-points, spin-polarised, light settings): 18 s on 4 vCPUs (Intel Xeon).", "r²SCAN relaxation, 2 runs (4 atoms, 686 k-points, spin-polarised): 4.2 min (9 steps) and 7.0 min (17 steps) on 4 vCPUs (Intel Xeon).", "r²SCAN single point with band energies (4 atoms, 4,056 k-points, bands at 370 k-points, spin-polarised): 15 s on 16 vCPUs (AMD EPYC).", "Together these used 85 vCPU-minutes."]}}